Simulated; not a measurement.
{"formula": "WCrMn", "space_group": "Imma", "property": "electric field gradients and quadrupole couplings", "method": {"name": "r²SCAN", "program": "dft", "known_error": "In our tests on 74 crystals, none a known magnet or with a U, 83 quadrupole couplings lay typically 10% from the measured ones, but small ones can be far off, and in four salts with nearly degenerate d orbitals Fe's Mössbauer splittings were mostly 1.6 to 3 times too large."}, "notes": ["The gradients are for atoms at rest. Vzz is the tensor's principal value of largest size. A coupling is the size of eQVzz/h, for the isotope's tabulated quadrupole moment Q (Stone, IAEA, INDC(NDS)-0833, 2021).", "Spin–orbit coupling is left out, which can move the gradients at and beside W. In our tests it moved some heavy elements' by next to nothing, and Bi's in Bi₂Se₃ by over half.", "We haven't compared a gradient at W with measurement, so the known error doesn't cover it.", "The remaining notes are on the crystal's structure and ground state.", "r²SCAN puts the magnetic metals Cr, Fe and Co too low in energy beside many of their compounds, so one that has been made can seem unstable, most of all where that element is among its competing phases.", "A non-collinear magnetic order, of which none was calculated, may be lower.", "r²SCAN can give a metal moments that are too large, or that the real one lacks, and can choose the wrong order."], "caution": "Some of these results are doubtful; see the notes after them.", "structure": {"cell": {"a": 4.706, "b": 4.866, "c": 6.743}, "sites": [["W", "4e", 0, 0.25, 0.6252], ["Cr", "4c", 0.25, 0.25, 0.25], ["Mn", "4a", 0, 0, 0]], "relaxed_in": "r²SCAN", "starting_structure": "a calculated one from the Alexandria database"}, "values": {"sites": {"W": {"Vzz_1e21_V_per_m2": -4.94, "asymmetry": 0.71}, "Cr": {"Vzz_1e21_V_per_m2": 2.06, "asymmetry": 0.82, "isotope": "53Cr", "quadrupole_coupling_size_MHz": 7.48, "highest_NQR_line_MHz": 4.13}, "Mn": {"Vzz_1e21_V_per_m2": -2.01, "asymmetry": 0.94, "Vzz_axis": "at 67° to its shortest bond (to Cr)", "isotope": "55Mn", "quadrupole_coupling_size_MHz": 16.0, "highest_NQR_line_MHz": 4.29}}}, "ground_state": {"method": "r²SCAN", "program": "dft", "energy_above_hull_meV_per_atom": 201, "magnetic_order": "antiferromagnetic"}, "notes_on_the_results": {"notes": ["By Löwdin's projections, Mn's d orbitals hold 5.81 electrons, and dxy + dx²−y² − (dxz + dyz)/2 − dz² is −0.08, with z along the axis of Vzz. These counts move charge from anions to cations, so they compare only between sites with like neighbours, and to about 0.03 electron. A positive imbalance makes Vzz more positive, but uneven p orbitals, which aren't counted, often outweigh it.", "At W and Cr, a coarser mesh of k-points may change the gradient by up to a quarter, or by 0.04 × 10²¹ V/m² where it is small.", "The gradients are those of the magnetic state, whose order, uneven filling of the orbitals or slight distortion can give a site a gradient or an asymmetry that the structure's symmetry forbids. Where it makes a site's atoms differ, the largest is given. Vzz runs from −1.86 to +2.06 at Cr. An NQR line leaves out the hyperfine field of that order, which would split it.", "Where the asymmetry is near 1, Vzz's sign and axis say little.", "The remaining notes are on the crystal's structure and ground state.", "In its magnetic order, a distortion strains the crystal by up to 0.8%, which is averaged out in the structure that is given."]}, "run_times": {"this_property": ["r²SCAN single point with electric field gradients, 2 runs (12 atoms, spin-polarised): 51 s (605 k-points) and 92 s (1,372 k-points) on 16 vCPUs (AMD EPYC).", "r²SCAN single point (12 atoms, 576 k-points, spin-polarised): 50 s on 16 vCPUs (AMD EPYC).", "Together these used 51 vCPU-minutes."]}}